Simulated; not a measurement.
{"formula": "Zr6SiSb2", "space_group": "P-62m", "property": "surface energy and work function", "of": {"face": "(1 0 -1 0)", "termination": "Zr, with Sb at 0.41 Å beneath it as cut"}, "method": {"name": "r²SCAN on a slab", "program": "dft", "known_error": "In our r²SCAN tests, work functions were 0.2 eV too low on average and up to 0.7 (37 faces of 16 crystals), and five elements' mean surface energies within 21% of measurement; compounds' are untested."}, "notes": ["The surface stress is rough: in our test on one face of a metal, it went from 0.8 to 1.9 N/m with the mesh and the thickness.", "The cut breaks 20.1 Zr–Sb (2.93 to 3.05 Å) and 13.4 Zr–Zr (3.38 Å) bonds per nm², for the two new faces together.", "The slab is bare and stoichiometric. A learned potential (PET-OMat) chose its cut and starting positions, from which r²SCAN relaxed it. A reconstruction may have been missed, and no other thickness was tried.", "The values leave out spin–orbit coupling."], "structure": {"cell": {"a": 7.563, "c": 3.949}, "sites": [["Zr", "3f", 0.3958, 0, 0], ["Zr", "3g", 0.7586, 0, 0.5], ["Si", "1a", 0, 0, 0], ["Sb", "2d", "1/3", "2/3", 0.5]], "relaxed_in": "r²SCAN", "starting_structure": "a calculated one from the Open Quantum Materials Database", "slab": {"atoms": 18, "thickness_A": 13.1, "surface_cell": {"a": 3.95, "b": 7.56, "gamma": 90.0}}}, "values": {"surface_energy_J_per_m2": 1.54, "work_function_eV": 3.75, "tensile_surface_stress_averaged_over_directions_N_per_m": 0.8, "outer_atoms_move_out_from_slab_middle_A": {"Zr": -0.28}}, "ground_state": {"method": "r²SCAN", "program": "dft", "energy_above_hull_meV_per_atom": 0, "magnetic_order": "none"}, "run_times": {"this_property": ["The learned potential PET-OMat, first guess at the structure, which DFT may not use (9 atoms): 9 s on 4 vCPUs (AMD EPYC).", "The learned potential PET-OMat, screening and relaxations of candidate slabs, 3 runs (at most 112 atoms): from 27 s (1 face) to 4.1 min (10 faces) on 16 vCPUs (AMD EPYC), summing to 5.9 min.", "r²SCAN relaxation in a fixed cell, 3 runs (cell with vacuum, 5 steps): from 18 s (27 atoms, 25 k-points) to 34 s (27 atoms, 30 k-points) on 16 vCPUs (AMD EPYC), summing to 73 s.", "r²SCAN single point, 3 runs (cell with vacuum): from 14 s (27 atoms, 64 k-points) to 37 s (18 atoms, 112 k-points) on 16 vCPUs (AMD EPYC), summing to 78 s.", "r²SCAN single point, 3 runs (9 atoms): from 47 s (1,088 k-points) to 2.9 min (1,120 k-points) on 4 vCPUs (Intel Xeon), summing to 6.5 min.", "Together these used 2.7 vCPU-hours.", "These runs were for 3 cuts of its faces together."]}}